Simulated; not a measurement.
{"material": "amorphous Si₅₂Al₃₆B₁₂ oxide", "nominal_atomic_percent": {"Al": 13.04, "B": 4.35, "O": 63.77, "Si": 18.84}, "how_its_cells_were_made": "The learned potential PET-MAD-S 1.6 cooled 6 melts of about 101 atoms (starting temperature 4300 to 4500 K) at 120 K/ps, with its pressure corrected to DFT's, to 45% of their starting temperature, and then to 300 K in a few ps. VASP, in r²SCAN+rVV10 without spin, then relaxed each glass's atoms and volume at 0 K. Springs kept the hot anions from pairing. So fast a quench leaves more disorder than a real glass has, and the composition may really crystallise or unmix.", "cell": "Number 6 of 6. One cell's values scatter about the glass's.", "atoms_in_the_cell": {"Al": 13, "B": 5, "O": 65, "Si": 19}, "structure": {"method": "A learned potential's quench, last relaxed in r²SCAN+rVV10 by our DFT code.", "cubic_cell_side_angstrom": 11.149, "positions_angstrom": {"Al": [[8.13, 5.29, 8.04], [2.25, 0.05, 5.48], [11.07, 4.06, 9.97], [4.12, 6.99, 6.81], [2.06, 5.36, 0.43], [10.82, 1.12, 7.18], [6.2, 11.1, 3.91], [7.51, 0.19, 6.51], [8.59, 0.7, 2.81], [10.09, 3.16, 3.51], [0.7, 9.38, 4.39], [0.83, 1.37, 3.23], [8.49, 8.21, 7.7]], "B": [[6.16, 7.82, 8.38], [4.88, 1.43, 5.79], [6.46, 2.52, 2.37], [2.57, 4.29, 9.11], [1.92, 8.64, 6.83]], "O": [[5.07, 10.77, 9.79], [1.95, 1.71, 2.02], [10.97, 0.54, 8.73], [5.52, 4.52, 0.29], [7.11, 4.82, 9.34], [1.57, 0.83, 10.73], [6.16, 0.83, 5.45], [7.61, 3.17, 2.05], [8.03, 10.72, 4.22], [10.57, 2.46, 10.48], [0.42, 6.84, 8.43], [2.08, 7.14, 1.0], [5.39, 9.68, 3.61], [5.76, 9.29, 0.63], [9.93, 4.85, 8.69], [5.74, 7.03, 3.59], [8.84, 2.95, 4.66], [6.43, 6.97, 10.79], [9.33, 6.6, 7.08], [7.55, 7.83, 1.93], [8.36, 8.86, 10.98], [3.78, 0.03, 0.88], [6.79, 1.24, 2.86], [5.19, 2.91, 2.26], [4.89, 7.59, 8.28], [8.97, 1.21, 6.63], [10.25, 9.54, 4.93], [1.75, 9.4, 1.52], [3.44, 8.03, 3.18], [4.85, 2.68, 6.29], [9.89, 4.34, 2.33], [2.36, 3.49, 6.05], [2.0, 9.43, 5.65], [1.27, 3.92, 8.82], [7.73, 0.02, 10.16], [8.13, 7.93, 4.4], [10.28, 10.96, 11.04], [8.4, 10.75, 1.57], [7.19, 6.99, 7.9], [10.64, 2.88, 6.69], [3.36, 8.98, 10.61], [4.68, 8.16, 5.63], [8.11, 9.57, 6.43], [8.08, 5.25, 0.56], [10.19, 1.45, 2.93], [2.45, 7.44, 6.9], [0.84, 7.93, 3.47], [1.33, 11.0, 3.91], [0.27, 5.15, 6.26], [0.53, 3.04, 4.31], [7.8, 5.55, 3.21], [3.84, 0.67, 5.39], [4.3, 5.31, 6.38], [6.84, 9.05, 8.73], [1.04, 0.94, 6.24], [2.91, 5.19, 10.06], [6.58, 0.39, 7.89], [8.08, 3.91, 6.96], [0.69, 8.61, 10.31], [3.18, 4.68, 1.6], [3.65, 2.52, 0.18], [9.81, 8.85, 8.58], [0.43, 5.0, 0.15], [1.15, 9.25, 7.79], [3.59, 3.71, 8.36]], "Si": [[6.55, 10.65, 9.18], [4.78, 8.25, 4.06], [8.69, 9.34, 4.9], [2.71, 1.28, 0.66], [4.49, 10.06, 11.11], [1.95, 8.62, 0.11], [0.19, 8.41, 8.78], [0.79, 3.64, 5.87], [7.01, 8.23, 0.48], [8.76, 10.44, 0.04], [10.69, 5.82, 7.58], [8.99, 2.87, 6.24], [3.8, 3.85, 6.79], [2.04, 8.05, 2.44], [4.34, 3.72, 1.06], [11.14, 0.98, 10.26], [6.73, 5.35, 10.77], [8.37, 4.64, 1.99], [7.3, 7.06, 3.3]]}}, "density": {"method": "The volume that VASP's r²SCAN+rVV10 gave after the learned potential's quench.", "known_error": "It was 4% from the measured density (root mean square) in 45 oxide glasses and dense films.", "g_per_cm3": 2.37}, "thermal_conductivity": {"method": "Calculated by the harmonic theory of Allen and Feldman, in r²SCAN+rVV10 without spin, by our plane-wave PAW DFT code. That relaxed the cell's atoms again at its volume, to 0.003 eV/Å, and found its force constants by perturbation theory, at 500 eV and Γ. They were interpolated to 4×4×4 wavevectors, with the long-ranged forces of the Born charges. A mode's diffusivity sums its couplings to the others by the heat flux, and we gave that sum's delta function a Gaussian's standard deviation of 1.5 meV, which is four spacings of the lower half of the modes. The modes have Bose–Einstein statistics, and the structure is frozen at every temperature. Anharmonicity, the long free paths of sound waves, any electrons' heat and a film's interfaces are left out.", "known_error": "It usually reads low, and it failed its check on films. For about 55 bulk oxide glasses at room temperature, it gave a median 0.8 of the measured value, and 0.65 to 1.1 for eight in ten. About a quarter of those were measured as diffusivities, which we multiplied by our own heat capacities. For 19 oxide and nitride films the median was 0.8 too, but that range was 0.5 to 1.6, and it predicted the changes between one laboratory's films no better than assuming none. In–Zn and In–Ga–Zn oxides read 0.45 to 0.75, and no oxide of Hf or Zr could be checked. Other temperatures are nearly unchecked, and the cold values can be much lower still, as Si₃N₄'s was at 100 K.", "cautions": ["Some of these results are doubtful; see the notes after them."], "at_300_k_w_per_m_k": 0.891, "along_x_y_and_z_at_300_k_w_per_m_k": [0.931, 0.872, 0.87], "by_temperature_w_per_m_k": {"100 K": 0.44, "150 K": 0.612, "200 K": 0.734, "250 K": 0.823, "300 K": 0.891, "400 K": 0.984, "500 K": 1.04, "600 K": 1.08}, "notes_on_the_results": {"cautions": ["In this cell, some interpolated modes away from Γ are imaginary, and are left out."]}}, "dielectric_response": {"method": "Perturbation theory in r²SCAN+rVV10 by our DFT code, on a shifted 2×2×2 mesh, with the ions' part from the harmonic modes at Γ. One soft mode can dominate that part in a cell.", "known_error": "These weren't themselves checked against measurements. In 356 oxide cells both constants were a median 2% above those of a method in VASP, whose static constant erred by about 25% against measured oxides. That one was 1.6 to 1.8 times too high for five of nine films with much La or Zr, and only 0.4 to 0.6 of the four highest measured constants, those of Nb₂O₅, SrTa₂O₆, LaLuO₃ and a bismuth borate.", "electronic_dielectric_constant": 2.31, "static_dielectric_constant": 4.8, "mean_born_charges_e": {"Al": 2.66, "B": 2.16, "O": -1.63, "Si": 3.19}}, "run_times": ["r²SCAN+rVV10 relaxation, perturbation theory with a field and Allen–Feldman sums in our DFT code (102 atoms): 403 s on 16 vCPUs (AMD EPYC)."]}